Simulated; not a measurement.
{"formula": "CsLiN2H4S2O6", "space_group": "P-1", "property": "orbital make-up of the electronic states", "method": {"name": "r²SCAN, with Löwdin's projections of the states", "program": "our DFT code", "known_error": "In our tests on 61 crystals, our DFT code and VASP agreed within 0.05 eV on a centre and 1 point on a share nine times in ten, but another choice of orbitals often changes a share by 10 to 60% of itself, and typically moves a centre by 0.1 eV, or by 0.3 for an early metal's d and 0.7 for a metal's p."}, "notes": ["Our DFT code projects the states on free atoms' orbitals, made orthogonal by Löwdin's method, and our own script averages over energy, so counts and shares are approximate.", "A shell's centre is the mean energy of the middle 80% of its filled states, over all its element's atoms, and its marks are the means around their 10% and 90% points. Its count includes its share of the bonds, so a formally empty shell has one too.", "What a shell has below the lowest energy that is counted, as in the 2s bands of N, O and F, is left out, so its count can be short.", "Energies are from the valence-band top, and states are counted down to −12 eV, or −17 for Cs 5p. A shell may have gaps between its marks, so its centre is a mean and needn't be a level. Weight in a distant band can pull a mark far out, and the centre too.", "The shares of the highest filled and the lowest empty state are means over any states that are degenerate with them. Those within 0.3 eV can differ, since a flatter band nearby can outweigh that state.", "The empty d shell of Cs isn't projected on, so the other atoms' shares take in part of that weight.", "These states are calculated without spin–orbit coupling, which would split Cs 5p.", "The remaining notes are on the crystal's structure and ground state.", "The gap in r²SCAN is typically 20 to 30% too narrow, by our tests."], "caution": "Some of these results are doubtful; see the notes after them.", "structure": {"cell": {"a": 5.524, "b": 7.889, "c": 9.917, "alpha": 75.34, "beta": 76.34, "gamma": 87.4}, "sites": [["Cs", "2i", 0.1919, 0.2514, 0.0885], ["Li", "2i", 0.3537, 0.1123, 0.7092], ["N", "2i", 0.1352, 0.605, 0.3489], ["N", "2i", 0.1507, 0.8444, 0.5512], ["H", "2i", 0.0224, 0.4655, 0.6391], ["H", "2i", 0.1099, 0.7731, 0.4857], ["H", "2i", 0.1926, 0.9708, 0.4945], ["H", "2i", 0.2827, 0.5244, 0.3606], ["S", "2i", 0.1976, 0.7429, 0.1882], ["S", "2i", 0.3941, 0.7595, 0.6127], ["O", "2i", 0.0237, 0.1481, 0.8138], ["O", "2i", 0.2439, 0.6482, 0.0764], ["O", "2i", 0.3234, 0.5784, 0.6866], ["O", "2i", 0.3858, 0.2271, 0.507], ["O", "2i", 0.4173, 0.8417, 0.1849], ["O", "2i", 0.4265, 0.867, 0.708]], "relaxed_in": "r²SCAN", "starting_structure": "a measured one from the Crystallography Open Database"}, "values": {"filled_shells": {"Cs 5p": {"electrons_per_atom": 6.0, "centre_eV": -5.64, "lower_mark_eV": -6.0, "upper_mark_eV": -4.7}, "N 2p": {"electrons_per_atom": 4.3, "centre_eV": -4.11, "lower_mark_eV": -8.2, "upper_mark_eV": -0.2}, "H 1s": {"electrons_per_atom": 0.5, "centre_eV": -6.73, "lower_mark_eV": -9.3, "upper_mark_eV": -3.5}, "S 3p": {"electrons_per_atom": 1.3, "centre_eV": -6.21, "lower_mark_eV": -7.8, "upper_mark_eV": -3.9}, "O 2p": {"electrons_per_atom": 4.9, "centre_eV": -2.64, "lower_mark_eV": -6.4, "upper_mark_eV": -0.3}}, "shares_within_0.3_eV_of_the_valence_band_top_percent": {"O 2p": 66, "N 2p": 31, "the rest": 3}, "shares_within_0.3_eV_of_the_conduction_band_bottom_percent": {"H 1s": 14, "O 2p": 2, "N 2p": 1, "the rest": 83}, "shares_of_the_highest_filled_state_percent": {"N 2p": 54, "O 2p": 41, "the rest": 4}, "shares_of_the_lowest_empty_state_percent": {"H 1s": 13, "O 2p": 1, "N 2p": 1, "the rest": 85}}, "ground_state": {"method": "r²SCAN", "program": "our DFT code", "energy_above_hull_meV_per_atom": 73, "magnetic_order": "none"}, "notes_on_the_results": {"notes": ["The highest energy at which Cs 5p holds most of the states is −5.59 eV, with no empty range between that and the next filled states.", "The rest of the states lies in shells that aren't named, such as most elements' outer s, or in no orbital, as between the atoms. At the conduction-band bottom it is so large that the named shells are a poor description. Most metals' empty p shells aren't projected on, so their neighbours' counts and shares take in part of that weight."]}, "run_times": {"this_property": ["Our DFT code, r²SCAN single point with density of states (32 atoms, 60 k-points, 528-point k-mesh for the density of states): 3.1 min on 16 vCPUs (Intel Xeon)."]}}